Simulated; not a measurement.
{"film": "amorphous As₂Se₃", "guest": "Ag", "charge": "+1", "method": "Plane-wave PAW DFT in our DFT code, at Γ, in fixed periodic cells with one added atom of the guest. Many starts were proposed by a learned potential, and r²SCAN found every structure here, with a cutoff of 330 eV, coarse grids and a held total spin. Energies are single points at those structures, with a free spin and the program's search for lower electronic states, in r²SCAN, r²SCAN+rVV10 and PBEsol at 570 eV, and in HSE06 and DD-PBE0 at 510 eV. (The cutoffs are smooth, and the program's warnings quote their upper ends, 10% higher.) Another method may prefer another site, spin or path than r²SCAN's. DD-PBE0 is PBE0 with 1/ε∞ of exact exchange, here 0.13. A full shell with a wide gap was tested for a magnetic state only in r²SCAN. There is no spin–orbit coupling, and no thermal or zero-point term. A cell's highest filled and lowest empty Kohn–Sham levels are given where they lie at the guest, shifted for its images, which can put them outside the gap.", "cells": "The film is modelled by 6 periodic cells, with no surface, which were chosen from 10 for a low energy and a wide gap. First a learned NEP potential quenched them from the melt at a median rate of about 0.5 K/ps under 0.3 GPa, and the learned PET-MAD-S 1.6 annealed those. r²SCAN, in an earlier build of our DFT code, then aged each by keeping whichever of over 100 local disturbances lowered it, and r²SCAN+rVV10 relaxed it to zero stress. This record uses 2 of them.", "check_against_measurements": "r²SCAN's barriers of Ag⁺ and Au⁺ are 33% and 23% under tracers' 0.89 and 1.15 eV in bulk glass (Süptitz and Willert, phys. stat. sol. (a), 1975). In the method's main check, which it missed, singly charged ions' barriers in SiO₂ and As₂Se₃ were about a quarter too low.", "known_errors": "Cells' barriers scatter by a median 21% of their mean. A missed chain leaves a barrier too high, and a missed site too low. Searched twice as hard from another seed, 11 barriers under 2.8 eV moved by a mean of 7% (37% at worst). Higher ones are usually too high: 11 moved by a mean of 12% (39% at worst), mostly downwards. The RPA, at r²SCAN's structures, differed from 113 full shells' barriers by a mean of 4%, and VASP's r²SCAN from 14 barriers by 1%. In cells four times as large, 9 barriers at charge +1 moved by a mean of 1.4%, and 3 other saddles weren't found again. Real films have rarer and deeper traps, and other defects, than a few small cells do.", "film_alone": {"atoms_in_a_cell": {"As": 42, "Se": 63}, "density_g_per_cm3": 4.47, "r²SCAN_permittivity_at_Γ_as_a_median_of_three_cells": {"static": 10.57, "optical": 7.47}, "gap_at_Γ_eV": {"r²SCAN": 1.52, "r²SCAN+rVV10": 1.5, "PBEsol": 1.23, "HSE06": 2.0, "DD-PBE0": 2.0}, "flaws_summed_over_these_cells": {"As with 4 bonds": 1, "Se with 3 bonds": 2, "Se with 1 bonds": 1}}, "definitions": "A cell's barrier is the highest top on the lowest chain of hops found that takes the guest from its lowest site to a site at least 10 Å away, and counts from the lowest site. The search, in r²SCAN, pulled the guest from the low sites in many directions, ran elastic bands between some of them, converged the saddles that mattered, and relaxed to both sides of each. The other methods were run only at the first site and r²SCAN's one or two highest tops, so they can miss their own highest. It's that atom's own barrier, with no field and no other defect. The charge is the whole cell's, and the barrier has no correction for its images. The film's strain energy is that of its atoms as they stand, with the guest taken away, over the untouched film. Its lasting change compares the last site with the first, each emptied and relaxed. Two of the film's atoms count as bonded up to 0.33 Å over their covalent radii's sum, unless both are Si, Ge, B or P and they share two or more N, O or C neighbours. A bond is listed as broken or made only if their distance also changes by over 0.5 Å, and a metal's contacts with metals, Si or Ge aren't listed.", "this_charge's_mean_energy_over_the_stablest_at_mid-gap_eV": {"r²SCAN": 0.12, "HSE06": 0.01}, "mean_barrier_eV": {"r²SCAN": 0.6, "r²SCAN+rVV10": 0.61, "PBEsol": 0.57, "HSE06": 0.59, "DD-PBE0": 0.59}, "methods_spread_percent_of_r²SCAN's": 7, "methods_agree_on_the_cells'_order": true, "rates": {"about": "log₁₀ of the rate a second of such a move, from each method's mean barrier, with an assumed prefactor of 10¹³ a second, no field, and the film and the charge unchanged. An error of 0.2 eV is 1.5 powers of ten at 400 °C.", "100 °C": {"r²SCAN": 4.9, "r²SCAN+rVV10": 4.8, "PBEsol": 5.3, "HSE06": 5.0, "DD-PBE0": 5.0, "r²SCAN's_slowest_and_fastest_cells": [3.8, 5.8]}, "400 °C": {"r²SCAN": 8.5, "r²SCAN+rVV10": 8.4, "PBEsol": 8.7, "HSE06": 8.6, "DD-PBE0": 8.6, "r²SCAN's_slowest_and_fastest_cells": [7.9, 9.0]}}, "by_cell": {"cell 1": {"search": "187 pulls and 8 bands met 52 sites and 17 converged saddles, in 7,531 force calls, of which the last 3,616 gained little or nothing.", "barrier_eV": {"r²SCAN": 0.68, "r²SCAN+rVV10": 0.68, "PBEsol": 0.6, "HSE06": 0.71, "DD-PBE0": 0.71}, "r²SCAN": {"lowest_site": {"film's_bonds_changed": "none", "neighbours_Å": "Se 2.62, Se 2.69, Se 2.71, Se 2.93", "guest's_Bader_charge_e": 0.34, "cell's_moment_μB": 0, "film's_strain_energy_eV": 0.19, "atoms_within_3.6_Å_of_the_guest_xyz": "Se -2.03 -0.62 -1.54; Se -0.10 0.12 2.68; Se 2.53 -0.72 -0.63; Se -0.41 2.86 -0.52; As 1.23 2.75 1.27; Se 0.32 -3.25 -1.16; As 2.22 0.40 -2.74"}, "highest_top": {"distance_from_the_lowest_site_Å": 5.2, "film's_bonds_changed_since_then": "none", "neighbours_Å": "Se 2.56, Se 2.70, Se 2.72, Se 2.90, As 3.18", "guest's_Bader_charge_e": 0.39, "cell's_moment_μB": 0, "film's_strain_energy_eV": 0.31, "atoms_within_3.6_Å_of_the_guest_xyz": "Se 1.56 2.03 0.02; Se -0.97 -2.21 1.21; Se -1.94 -0.40 -1.86; Se 2.54 -1.32 0.42; As -1.43 0.72 2.74; Se -0.42 -2.02 -2.59"}, "hops": [{"top_eV": 0.63, "neighbours_at_the_top_Å": "Se 2.52, As 2.67, Se 2.70, Se 2.81, Se 3.12", "next_site_eV": 0.37, "neighbours_there_Å": "Se 2.55, Se 2.65, Se 2.75, Se 2.85, As 3.19", "guest_moves_Å": 4.5, "film's_largest_move_Å": 0.7, "lesser_sites_passed": 1}, {"top_eV": 0.68, "neighbours_at_the_top_Å": "Se 2.56, Se 2.70, Se 2.72, Se 2.90, As 3.18", "next_site_eV": 0.56, "neighbours_there_Å": "Se 2.63, As 2.67, Se 2.67, Se 2.84, Se 3.03", "guest_moves_Å": 2.9, "film's_largest_move_Å": 0.9}, {"top_eV": 0.63, "neighbours_at_the_top_Å": "Se 2.57, Se 2.63, As 2.89, Se 2.89", "next_site_eV": 0.39, "neighbours_there_Å": "Se 2.62, Se 2.62, Se 2.71, Se 2.94, Se 3.15", "guest_moves_Å": 3.7, "film's_largest_move_Å": 0.3, "lesser_sites_passed": 2}, {"top_eV": 0.58, "top_is": "a site with next to no barrier beside it", "neighbours_at_the_top_Å": "Se 2.65, Se 2.65, Se 2.73, As 2.91, Se 2.95", "next_site_eV": 0.58, "neighbours_there_Å": "Se 2.65, Se 2.65, Se 2.73, As 2.91, Se 2.95", "guest_moves_Å": 2.0, "film's_largest_move_Å": 0.7}], "film's_bonds_changed_at_the_end": "none", "lasting_change_in_the_film_eV": 0.0}}, "cell 2": {"search": "160 pulls and 10 bands met 47 sites and 20 converged saddles, in 6,981 force calls, of which the last 3,617 gained little or nothing.", "barrier_eV": {"r²SCAN": 0.53, "r²SCAN+rVV10": 0.53, "PBEsol": 0.55, "HSE06": 0.48, "DD-PBE0": 0.47}, "r²SCAN": {"lowest_site": {"film's_bonds_changed": "none", "neighbours_Å": "Se 2.55, Se 2.58, As 2.81, Se 2.98, Se 3.03", "guest's_Bader_charge_e": 0.34, "cell's_moment_μB": 0, "film's_strain_energy_eV": 0.24, "atoms_within_3.6_Å_of_the_guest_xyz": "Se -0.17 -1.40 -2.12; Se 0.40 0.86 2.40; As 0.62 2.43 -1.26; Se 0.74 -2.50 1.44; Se -2.81 1.05 0.43; As -2.36 -1.87 -1.40; Se 2.81 1.36 -1.29"}, "highest_top": {"distance_from_the_lowest_site_Å": 5.5, "film's_bonds_changed_since_then": "none", "neighbours_Å": "Se 2.51, Se 2.59, Se 2.69", "guest's_Bader_charge_e": 0.36, "cell's_moment_μB": 0, "film's_strain_energy_eV": 0.45, "atoms_within_3.6_Å_of_the_guest_xyz": "Se 0.31 0.87 -2.34; Se 0.43 0.14 2.55; Se 0.56 -2.61 0.35; As 0.95 3.03 -1.10; Se -3.19 0.51 -1.46"}, "hops": [{"top_eV": 0.39, "neighbours_at_the_top_Å": "Se 2.56, Se 2.59, Se 2.85, Se 2.90, As 3.00, Se 3.14", "next_site_eV": 0.33, "neighbours_there_Å": "Se 2.53, Se 2.59, Se 2.80, Se 2.99, Se 3.00", "guest_moves_Å": 4.6, "film's_largest_move_Å": 0.4, "lesser_sites_passed": 3}, {"top_eV": 0.53, "neighbours_at_the_top_Å": "Se 2.51, Se 2.59, Se 2.69", "next_site_eV": 0.24, "neighbours_there_Å": "Se 2.56, Se 2.58, Se 2.83", "guest_moves_Å": 3.6, "film's_largest_move_Å": 0.4}, {"top_eV": 0.51, "neighbours_at_the_top_Å": "Se 2.63, Se 2.67, Se 2.96, As 3.12, Se 3.18", "next_site_eV": 0.12, "neighbours_there_Å": "Se 2.65, Se 2.71, Se 2.71, Se 2.84, As 2.88", "guest_moves_Å": 5.0, "film's_largest_move_Å": 0.8, "lesser_sites_passed": 1}], "film's_bonds_changed_at_the_end": "none", "lasting_change_in_the_film_eV": 0.0}}}, "doubts": ["Some of these results are doubtful; see the notes after them."], "notes_on_the_results": {"doubts": ["At the lowest site in cell 1, the guest binds to or undoes a flaw of the cell's own (As with 4 bonds), which may hold some of the charge, and may be rarer in a real film.", "At the lowest site in cell 2, the guest binds to or undoes a flaw of the cell's own (Se with 1 bonds), which may hold some of the charge, and may be rarer in a real film."]}, "run_times": ["further relaxations at one charge, in r²SCAN at the searches' cutoff, in our DFT code, 2 runs (106 atoms): 69 s each on one H200.", "a stretch of the search for hops, in r²SCAN at the searches' cutoff, in our DFT code, 2 runs (106 atoms): 808 to 824 s each on one H200.", "single points in r²SCAN, with the search for lower states, in our DFT code, 5 runs (105 to 106 atoms): 295 to 1,627 s each on 8 vCPUs (AMD EPYC, Intel Xeon).", "single points in r²SCAN, then r²SCAN+rVV10, then PBEsol, with the search for lower states, in our DFT code, 6 runs (106 atoms): 241 to 500 s each on 8 vCPUs (AMD EPYC).", "single points in HSE06, then DD-PBE0, with the search for lower states, in our DFT code, 6 runs (106 atoms): 25 to 58 s each on one H200.", "relaxations of the film with the guest taken out, in r²SCAN at the searches' cutoff, in our DFT code, 2 runs (105 atoms): 190 to 216 s each on 4 vCPUs (AMD EPYC)."]}